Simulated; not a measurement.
{"formula": "Co5Mn3O16", "space_group": "Cm", "property": "effective masses", "method": {"name": "r²SCAN+U without spin–orbit coupling or phonons, as the bare bands' conductivity masses, averaged over each edge's carriers at 300 K", "program": "The DFT code and BoltzTraP2 26.3.1"}, "notes": ["A carrier's mass is the harmonic mean over directions.", "The distance to the next band is the least at one k-point, among the states within 0.1 eV of the edge.", "The moments are held in their order, which a real crystal may have lost at 300 K. Another order, even of nearly the same energy, can halve or double a heavy mass.", "Values are capped at 50 mₑ. A heavier mass is only rough, and the interpolation's noise can make it far too light.", "These masses can depend strongly on the U, and with the same U two codes differed by a quarter in one of our tests. Real carriers in such a crystal may hop as small polarons, which are left out.", "The remaining notes are on the crystal's structure and ground state.", "In our tests on oxides, the gap in r²SCAN with a U missed measured ones by 0.5 eV on average, and was about as often too wide as too narrow.", "r²SCAN+U can choose the wrong magnetic order, or give one to a crystal that really has none."], "caution": "Some of these results are doubtful; see the notes after them.", "values": {"electron_mass_mₑ": 26, "electron_masses_by_direction_mₑ": {"along b": 13, "at 22° from the normal to the ab plane": 33, "at 19° from [10−1]": "over 50"}, "electron_density_of_states_mass_mₑ": 14, "effective_density_of_conduction_states_at_300_K_per_cm3": 1.4e+21, "distance_to_the_next_conduction_band_of_its_spin_eV": 0.05, "hole_mass_mₑ": 12, "hole_masses_by_direction_mₑ": {"along b": 4.6, "at 14° from [101]": 34, "at 22° from [10−1]": "over 50"}, "hole_density_of_states_mass_mₑ": 11, "effective_density_of_valence_states_at_300_K_per_cm3": 8.6e+20, "distance_to_the_next_valence_band_of_its_spin_eV": 0.04}, "structure": {"cell": {"a": 9.669, "b": 5.621, "c": 8.495, "beta": 90.85}, "sites": [["Co", "2a", 0, 0, 0], ["Co", "2a", 0.1664, 0, 0.2811], ["Co", "2a", 0.5014, 0, 0.7787], ["Co", "4b", 0.4177, 0.2485, 0.5015], ["Mn", "2a", 0.6663, 0, 0.5061], ["Mn", "4b", 0.2494, 0.2482, 0.006], ["O", "2a", 0.1675, 0, 0.8912], ["O", "2a", 0.3127, 0, 0.1402], ["O", "2a", 0.3566, 0, 0.6309], ["O", "2a", 0.5003, 0, 0.3909], ["O", "2a", 0.662, 0, 0.8952], ["O", "2a", 0.8341, 0, 0.1147], ["O", "2a", 0.8358, 0, 0.6141], ["O", "2a", 1.0018, 0, 0.3996], ["O", "4b", 0.0723, 0.2791, 0.6366], ["O", "4b", 0.0913, 0.2158, 0.136], ["O", "4b", 0.2514, 0.2484, 0.3961], ["O", "4b", 0.4175, 0.2515, 0.8956]], "relaxed_in": "r²SCAN+U (U = 2.3 eV on Co and 1.7 eV on Mn)", "starting_structure": "a calculated one from the Materials Project"}, "ground_state": {"method": "r²SCAN+U", "program": "dft", "energy_above_hull_meV_per_atom": 150, "magnetic_order": "antiferromagnetic"}, "notes_on_the_results": {"notes": ["Electrons: 13.0 mₑ along b, 33.4 at 22° from the normal to the ab plane and 97 at 19° from [10−1], with a harmonic mean of 25.6. Their density-of-states mass, with all bands and valleys, is 14.5 mₑ. At the edge's own wavevector, the next band of its spin lies 0.16 eV higher. Among the states within 0.1 eV of the edge, that vertical distance falls to about 0.05 eV.", "Holes: 4.57 mₑ along b, 34.0 at 14° from [101] and 120 at 22° from [10−1], with a harmonic mean of 11.7. Their density-of-states mass, with all bands and valleys, is 10.5 mₑ. At the edge's own wavevector, the next band of its spin lies 0.15 eV lower. Among the states within 0.1 eV of the edge, that vertical distance falls to about 0.04 eV.", "The gap of these bands, 1.07 eV, is well under HSE06's, 2.13, but HSE06 can overstate the gaps of such compounds, so either may be the nearer.", "The magnetic cell is twice as large as the crystal's primitive cell. That folds the bands, so the next band can be the same one, brought from another wavevector.", "The remaining notes are on the crystal's structure and ground state.", "In rougher runs, whose k-points may differ, another magnetic order lies only 1.9 meV per Co or Mn atom above the one that is given, and has a gap in r²SCAN+U that is about 0.3 eV narrower."], "on_the_method": {"known_error": "We have no test on magnets or on bands as narrow as its electrons' and holes', whose masses depend strongly on the functional and the U, and whose real carriers often hop as small polarons."}}, "run_times": {"this_property": ["r²SCAN+U single point with band energies, 7 runs (48 atoms, 96 k-points, spin-polarised): from 95 s (bands at 39 k-points) to 5.1 min (bands at 160 k-points) on 16 vCPUs (AMD EPYC), summing to 27 min.", "BoltzTraP2, band interpolation and Boltzmann transport (48 atoms, 30 bands, 266 irreducible k-points): 6 s on 4 vCPUs (AMD EPYC).", "Together these used 7.3 vCPU-hours."]}}